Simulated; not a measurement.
{"formula": "Ga2S3", "space_group": "Cc", "property": "the optical frequencies, with the atoms that move in each", "method": {"name": "lattice dynamics at Γ, starting from the crystal as relaxed in rVV10", "program": "VASP 6.6.1", "run_in": "rVV10", "as_run": ["VASP calculated the vibrations at Γ from displacements in rVV10, for the relaxed crystal."], "in_general": "The harmonic frequencies at the zone centre of the primitive cell are calculated in the ground state's own method and magnetic order, for a metal or an insulator. They leave out the longitudinal shift, anharmonicity and the rest of the zone, so they can't show that a crystal is stable. Against 15 or more crystals' measurements, r²SCAN's and HSE06's highest frequency was typically 2 or 3% off, more if soft. Our DFT code gives the force constants, or VASP the forces on displaced atoms, from which our own scripts take them. The scripts impose the crystal's symmetry and the acoustic sum rule, and find the modes."}, "notes": ["VASP calculated the vibrations at Γ from displacements in rVV10, for the relaxed crystal."], "structure": {"cell": {"a": 11.249, "b": 6.478, "c": 7.137, "beta": 121.06}, "sites": [["Ga", "4a", 0, 0.0679, 0], ["Ga", "4a", 0.1586, 0.4026, 0.4917], ["S", "4a", 0.0236, 0.4178, 0.1072], ["S", "4a", 0.207, 0.085, 0.6352], ["S", "4a", 0.362, 0.4021, 0.1146]], "relaxed_in": "rVV10", "starting_structure": "a measured one from the Crystallography Open Database"}, "values": {"lowest_optical_vibration_at_Γ_in_cm⁻¹": 69, "highest_vibration_at_Γ_without_the_longitudinal_shift_in_cm⁻¹": 372}, "notes_on_the_results": {"notes": ["Optical vibrations at Γ in cm⁻¹, each with the element that has the largest share of its kinetic energy: 69 (58% Ga), 78 (65% Ga), 83 (71% S), 95 (75% Ga), 108 (79% Ga), 109 (66% S), 134 (59% Ga), 139 (67% Ga), 139 (55% Ga), 149 (67% Ga), 168 (52% S), 221 (87% S), 252 (55% Ga), 264 (58% S), 274 (58% S), 279 (70% S), 294 (80% S), 300 (86% S), 303 (79% S), 305 (80% S), 319 (95% S), 319 (88% S), 322 (96% S), 362 (70% S), 364 (66% S), 372 (77% S), 372 (77% S). In a polar crystal these are the transverse frequencies.", "Each element's frequency in cm⁻¹, if one of its atoms moved in every primitive cell, all in step, with the other atoms held, as a root mean square over sites and directions: Ga 194 and S 263. The root mean square of all the frequencies at Γ, with the three acoustic ones as zero, is 238 cm⁻¹."]}, "run_times": {"this_calculation": ["VASP, rVV10 forces in one displaced cell for Γ phonons, 30 runs (10 atoms, 120 k-points): 2.1 to 7.2 min each on 16 vCPUs, summing to 91 min."]}}